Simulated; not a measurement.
{"formula": "Sr7GeN6", "space_group": "Pbcn", "property": "refractive index and optical absorption", "method": {"name": "r²SCAN by independent particles, moved to HSE06's gap, without excitons, local fields, phonons or spin–orbit coupling", "program": "dft", "known_error": "In our tests on 54 crystals with direct gaps over 1.2 eV, it missed the refractive index measured below the gap by 3% on average, while Abbe numbers were about a quarter too high, and absorption near the edge was often only half the measured."}, "notes": ["The onsets share the error of HSE06's gap. In our tests on 150 semiconductors to which it gave 1 to 4 eV, HSE06 missed the measured gap by 0.3 eV on average, and was up to about 1 eV too narrow in ionic ones.", "The remaining notes are on the crystal's structure and ground state.", "The gap in r²SCAN is typically 20 to 30% too narrow, by our tests."], "structure": {"cell": {"a": 11.555, "b": 6.565, "c": 13.832}, "sites": [["Sr", "4c", 0, 0.0624, 0.25], ["Sr", "8d", 0.0383, 0.2367, 0.5211], ["Sr", "8d", 0.205, 0.3914, 0.1228], ["Sr", "8d", 0.2253, 0.3555, 0.8741], ["Ge", "4c", 0, 0.5725, 0.25], ["N", "8d", 0.0448, 0.4043, 0.3559], ["N", "8d", 0.1264, 0.2572, 0.7091], ["N", "8d", 0.1661, 0.0945, 0.9975]], "relaxed_in": "r²SCAN", "starting_structure": "a measured one from the Crystallography Open Database"}, "values": {"refractive_index_at_long_wavelengths": 2.38, "electronic_permittivity": 5.65, "refractive_index_at_589_nm": 2.59, "refractive_index_at_589_nm_by_polarisation": {"along a": 2.6, "along b": 2.58, "along c": 2.59}, "birefringence_at_long_wavelengths": 0.007, "birefringence_at_589_nm": 0.022, "abbe_number": null, "onset_of_direct_absorption_at_1_per_μm_eV": 2.41, "onset_above_band_gap_eV": 0.25, "onset_of_direct_absorption_at_10_per_μm_eV": 3.19, "direct_absorption_at_589_nm_per_μm": 0, "efficiency_of_an_ideal_solar_cell_0.5_μm_thick_by_direct_absorption_percent": 14.3}, "ground_state": {"method": "r²SCAN", "program": "dft", "energy_above_hull_meV_per_atom": 0, "magnetic_order": "none"}, "notes_on_the_results": {"notes": ["Every transition is moved up by 0.49 eV, which makes the least direct gap 2.17 eV, as in HSE06. That is also its band gap, to within 0.02 eV.", "The transition across r²SCAN's least direct gap, at Γ, is weak: its Kane energy 2|p|²/m is 0.67 eV, as a mean over polarisations (2.0 along a, 0.00 along b and 0.00 along c). That is summed over the 3 transitions within about 0.03 eV of the lowest. The first transition at that point whose mean Kane energy is 1 eV or more lies 0.24 eV higher.", "Some polarisation reaches 1 per μm at 2.23 eV, and at 2.44 eV all of them do, a spread of 0.21 eV. By axis, it is first reached at 2.23 eV along a, 2.44 eV along b and 2.42 eV along c.", "Up to 9 eV, the mean ε₂, smoothed, has a peak of 6.9 at 4.7 eV.", "The mean index rises by 0.2183 from 656 to 486 nm, for an Abbe number of 7.3, which doesn't count, since the crystal absorbs at or near those wavelengths.", "Sunlight (AM1.5G) offers 11.4 mA/cm² above the band gap of 2.15 eV, of which a film 500 nm thick on a mirror, with no reflection at its front, absorbs 8.4. With only the radiative loss of a perfect absorber with that gap, a film's efficiency would be 14.3%."]}, "run_times": {"this_property": ["HSE06 single point with band energies (56 atoms, 6 k-points, bands at 7 k-points): 1.8 min on 32 vCPUs (AMD EPYC).", "r²SCAN single point with independent-particle optics, 2 runs (56 atoms, 24 k-points): 54 s (1 k-point for the optics, 226 empty bands) and 22 min (344 empty bands) on 16 vCPUs (AMD EPYC).", "Together these used 7.0 vCPU-hours."]}}